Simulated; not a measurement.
{"film": "amorphous InGaZnO₄ (cooled at 3 K/ps)", "defect": "an oxygen vacancy", "method": "Plane-wave PAW DFT in VASP 6.6.1, with the potentials In_d, Ga_d_GW, Zn, O and H, at 450 eV, in a periodic amorphous cell of about 72 metal atoms, made self-consistent at the one k-point (¼, ¼, ¼). Each run begins with a rough one in PBEsol, which in a charged cell gives a BRMIX warning, as it starts from neutral atoms. Every run is a single point at a structure that r²SCAN relaxed in our DFT code, in a cell that a learned potential had quenched. A defect's structure is a minimum from a search about one site. It needn't be the lowest there, nor its charge the stable one. The cell has one defect for about 100 O, and a uniform background cancels any charge. Its O are matched to the perfect film's by the least movement, which also names any vacant site, and a distance from the defect is from the nearest of that site and its H. r²SCAN and LAK are meta-GGAs, and HSE06 is a screened hybrid. A hyperfine coupling, as ESR or ENDOR sees it, is between the cell's one unpaired electron and a nucleus, with the atoms at rest, scalar relativity and no spin–orbit coupling. It has an isotropic (Fermi contact) part and a dipolar one, and its principal values include both. The core's polarisation is included for O, and left out for the metals. The nuclear g-factors are 5.586 for ¹H, −0.758 for ¹⁷O, 1.231 for ¹¹⁵In, 1.344 for ⁶⁹Ga and 0.350 for ⁶⁷Zn, from PySCF's table. An atom's spin is that within its own sphere, so the atoms' spins add up to less than one, and H's small sphere holds only about 37% of a neutral H atom's. The spread is the share of the atoms over which the spin lies, by the participation ratio of their spins' sizes. The pattern's standard deviation is that in field of all the ESR lines together, resolved splittings included, from the couplings of all the cell's In, Ga and H, taken as those isotopes, over all directions, at a g of 2 and in a much greater field. It isn't one line's width, and where one nucleus gives most of it, ESR may see separate lines. In, Ga and Zn count as bonded to O within 2.65, 2.35 and 2.5 Å, and to H within 2.45, 2.2 and 2.25, and H to O within 1.3.", "film's_making": "The film is modelled by 8 cubic, periodic and stoichiometric cells of 168 atoms, with no surface and no hydrogen of their own. A learned potential cooled each from a melt, at 3 K/ps from 1,900 to 700 K, at no pressure. r²SCAN relaxed the cells to zero pressure, though a cube keeps a shear stress of about 1 GPa, and aged them: it put a vacancy (neutral, and +2) or a proton at each O, or a hydride beside each metal atom, relaxed, undid that and relaxed again, and kept any form that was over 0.04 eV lower with no O–O or metal–metal bond. A wider search can still find lower ones. A sputtered or ALD film isn't made so, and its structure may differ.", "known_errors": "Such a form is almost never the stable one, and many sites have none. Of about 2,100, 99% lay over the mean of the two neighbouring charges in HSE06, and a neutral H atom by 1.7 to 3.2 eV. In eight small radicals in r²SCAN, each element's largest principal values were on average within 3% of those of PySCF with all electrons. In another, whose spin lies in a p orbital of O, r²SCAN's isotropic part there was 50% too large, and HSE06's 4%. At a Zn with spin in its d shell, the core's term that is left out can exceed the isotropic coupling. In six defects' cells in r²SCAN, four k-points moved the largest isotropic coupling by at most 3%, though in three the gap closed, so a larger cell, which wasn't tried, might not hold the electron so. LAK's and HSE06's values are at r²SCAN's structure, and would differ at their own. No second code has repeated a film.", "lab_check": "Against the largest principal values at ten nuclei, of interstitial Zn in ZnSe, H in CaF₂, muonium in MgO and the radicals ZnH, GaO and InO, HSE06's median miss was 5%, with eight within 30%, which passes our bars of 15% and three quarters. r²SCAN's was 5%, and LAK's 6%. But the only Ga and In among them, in GaO and InO, were 46 and 68% too small in HSE06, 30 and 44% in r²SCAN, and 10 and 12% in LAK. We found no measured coupling of a vacancy, or in a film.", "series": "Hyperfine couplings: oxygen vacancies in amorphous InGaZnO₄ (cooled at 3 K/ps)", "cell": {"name": "cell 1, site 100, from a later search", "atoms_with_no_defect": "In24 Ga24 Zn24 O96", "side_Å": 12.86, "film's_density_g/cm³": 5.88}, "charge": "+1", "metals_about_the_vacant_site_in_the_perfect_film": "Ga3", "atoms_within_4_Å_of_the_defect_or_described_below,_by_their_numbers_in_this_cell,_xyz_in_Å": "the vacant site: 0.00 0.00 0.00; O 91: -0.21 1.36 -1.25; Ga 46: 1.03 -1.51 0.40; Ga 45: 0.96 0.03 -1.63; O 138: -0.75 -1.80 0.14; Ga 24: -1.38 1.65 0.29; O 129: 1.94 -0.46 1.54; O 126: 0.24 2.32 1.50; Ga 47: 1.49 1.20 2.20; O 137: -0.19 -0.93 -2.77; O 131: -2.74 0.78 -0.88; O 81: -2.12 1.34 1.95; Zn 68: -1.86 -2.26 1.69; In 12: -1.72 0.71 -2.84; In 6: -1.11 -2.75 -1.80; O 120: 1.73 -3.07 -0.09; O 136: 2.50 0.68 -2.42; O 115: -1.36 3.50 -0.36; O 124: 0.60 0.71 3.78; Zn 56: -3.81 -0.86 -0.64; O 114: 2.12 3.31 -0.54; O 85: -3.53 -1.41 1.18; Zn 50: 0.56 3.93 0.37; In 10: 2.07 3.23 -2.55", "electrons": "one more than O²⁻, OH⁻, H⁻ and H₂ need", "spin's_spread": {"r²SCAN": 0.048, "LAK": 0.046, "HSE06": 0.042}, "atom_with_the_most_spin_in_its_sphere": {"r²SCAN": "Ga 45", "LAK": "Ga 45", "HSE06": "Ga 45"}, "nuclei,_which_are_any_H_and_the_atoms_with_the_most_spin_or_contact_density": [{"nucleus": "⁶⁹Ga of atom 45", "neighbours": "O at 1.81, 1.85 and 1.88 Å; nearest metal Ga at 2.55 Å", "from_the_defect_Å": 1.89, "in_the_perfect_film": "O at 1.89, 1.89, 1.90, 1.94 and 2.10 Å; nearest metal Ga at 2.78 Å", "moved_from_there_Å": 0.05, "spin_in_s,_p_and_d": {"r²SCAN": "0.072 0.118 0.015", "LAK": "0.077 0.123 0.013", "HSE06": "0.077 0.125 0.017"}, "isotropic_coupling_MHz": {"r²SCAN": 1350, "LAK": 1427, "HSE06": 1422}, "principal_values_MHz": {"r²SCAN": [1268, 1272, 1509], "LAK": [1339, 1343, 1599], "HSE06": [1335, 1339, 1590]}}, {"nucleus": "⁶⁹Ga of atom 46", "neighbours": "O at 1.78, 1.80 and 1.82 Å; nearest metal Ga at 2.55 Å", "from_the_defect_Å": 1.87, "in_the_perfect_film": "O at 1.80, 1.81, 1.86 and 1.89 Å; nearest metal Ga at 2.78 Å", "moved_from_there_Å": 0.32, "spin_in_s,_p_and_d": {"r²SCAN": "0.013 0.058 0.029", "LAK": "0.014 0.060 0.028", "HSE06": "0.017 0.065 0.030"}, "isotropic_coupling_MHz": {"r²SCAN": 226, "LAK": 198, "HSE06": 270}, "principal_values_MHz": {"r²SCAN": [173, 182, 325], "LAK": [140, 150, 305], "HSE06": [212, 221, 375]}}, {"nucleus": "¹⁷O of atom 138", "from_the_defect_Å": 1.95, "moved_from_there_Å": 1.43, "spin_in_s,_p_and_d": {"r²SCAN": "0.004 0.068 0.000", "LAK": "0.004 0.067 0.000", "HSE06": "0.004 0.066 0.000"}, "isotropic_coupling_MHz": {"r²SCAN": -30.3, "LAK": -33.4, "HSE06": -30.0}, "principal_values_MHz": {"r²SCAN": [-16.4, -17.0, -57.6], "LAK": [-20.3, -21.0, -58.8], "HSE06": [-16.3, -16.9, -56.7]}}, {"nucleus": "¹⁷O of atom 129", "neighbours_(and_how_many_O_each_metal_has)": "Ga at 1.80 Å (3 O), Ga at 1.83 Å (4 O), Zn at 2.01 Å (4 O)", "from_the_defect_Å": 2.52, "in_the_perfect_film": "Ga at 1.81 Å (4 O), Ga at 1.82 Å (4 O), Zn at 1.95 Å (4 O)", "moved_from_there_Å": 0.21, "spin_in_s,_p_and_d": {"r²SCAN": "0.005 0.064 0.000", "LAK": "0.005 0.067 0.000", "HSE06": "0.005 0.060 0.000"}, "isotropic_coupling_MHz": {"r²SCAN": -44.6, "LAK": -47.4, "HSE06": -44.0}, "principal_values_MHz": {"r²SCAN": [-31.1, -31.8, -70.9], "LAK": [-34.3, -34.9, -73.0], "HSE06": [-31.0, -31.8, -69.2]}}, {"nucleus": "¹¹⁵In of atom 6", "neighbours": "O at 2.10, 2.11, 2.16, 2.19 and 2.25 Å; nearest metal Zn at 3.18 Å", "from_the_defect_Å": 3.46, "in_the_perfect_film": "O at 2.06, 2.07, 2.11 and 2.13 Å; nearest metal Ga at 3.15 Å", "moved_from_there_Å": 0.45, "spin_in_s,_p_and_d": {"r²SCAN": "-0.001 -0.001 0.000", "LAK": "-0.001 -0.002 0.000", "HSE06": "-0.001 -0.001 0.000"}, "isotropic_coupling_MHz": {"r²SCAN": -25.4, "LAK": -28.3, "HSE06": -25.2}, "principal_values_MHz": {"r²SCAN": [-24.8, -25.1, -26.2], "LAK": [-27.4, -28.1, -29.3], "HSE06": [-24.7, -25.0, -25.9]}}, {"nucleus": "¹¹⁵In of atom 10", "neighbours": "O at 2.00, 2.01, 2.11, 2.35 and 2.58 Å; nearest metal In at 3.36 Å", "from_the_defect_Å": 4.61, "in_the_perfect_film": "O at 2.04, 2.05, 2.16, 2.19 and 2.37 Å; nearest metal Ga at 3.06 Å", "moved_from_there_Å": 0.42, "spin_in_s,_p_and_d": {"r²SCAN": "-0.001 -0.001 0.001", "LAK": "-0.001 -0.001 0.000", "HSE06": "-0.001 -0.001 0.000"}, "isotropic_coupling_MHz": {"r²SCAN": -20.3, "LAK": -20.7, "HSE06": -22.1}, "principal_values_MHz": {"r²SCAN": [-19.5, -20.5, -20.9], "LAK": [-19.9, -20.8, -21.3], "HSE06": [-21.3, -22.3, -22.8]}}], "ESR_pattern's_standard_deviation_mT": {"whole": {"r²SCAN": 55.1, "LAK": 58.0, "HSE06": 58.2}, "without_the_nucleus_that_adds_most": {"r²SCAN": 10.5, "LAK": 9.5, "HSE06": 12.0}}, "run_times": ["r²SCAN single point with spin, and hyperfine couplings, in VASP (167 atoms): 2,137 s on 16 vCPUs (AMD EPYC).", "LAK single point with spin, and hyperfine couplings, in VASP (167 atoms): 2,633 s on 16 vCPUs (AMD EPYC).", "HSE06 single point with spin, and hyperfine couplings, in VASP (167 atoms): 3,313 s on 32 vCPUs (Intel Xeon)."]}